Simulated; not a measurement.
{"film": "amorphous Ga–Zn oxide (Ga:Zn = 5:1)", "defect": "one added H", "method": "Plane-wave PAW DFT in VASP 6.6.1, with the potentials In_d, Ga_d_GW, Zn, O and H, at 450 eV, in a periodic amorphous cell of about 72 metal atoms, made self-consistent at the one k-point (¼, ¼, ¼). Each run begins with a rough one in PBEsol, which in a charged cell gives a BRMIX warning, as it starts from neutral atoms. Every run is a single point at a structure that r²SCAN relaxed in our DFT code, in a cell that a learned potential had quenched. A defect's structure is a minimum from a search about one site. It needn't be the lowest there, nor its charge the stable one. The cell has one defect for about 100 O, and a uniform background cancels any charge. Its O are matched to the perfect film's by the least movement, which also names any vacant site, and a distance from the defect is from the nearest of that site and its H. r²SCAN and LAK are meta-GGAs, and HSE06 is a screened hybrid. A quadrupole coupling, as NMR sees it, is C_Q = eQV_zz/h, where V_zz is the largest principal value in size of the electric field gradient at the nucleus, with the atoms at rest and no spin. η is that tensor's asymmetry, from 0 to 1, and near 1 the sign of C_Q means little. Q is 2.85783 for ²H, −25.58 for ¹⁷O, 772 for ¹¹⁵In, 107 for ⁷¹Ga and 122 for ⁶⁷Zn, in mb (Pyykkö, Mol. Phys. 116, 1328, 2018), the last good to 8%. The cores are frozen, so their polarisation is left out. The atoms described are any H, any hydroxyl's O, the nearest metal to any H on metal and, where electrons are trapped, the nearby metal or pair of metals whose spheres gain most s electrons in r²SCAN. Beside an H, those must also match the metals that hold the electrons in our DFT code. If that leaves no O or no metal, the most changed one is added, which is that within 4 Å whose 1s level the defect moves most, up or down. In, Ga and Zn count as bonded to O within 2.65, 2.35 and 2.5 Å, and to H within 2.45, 2.2 and 2.25, and H to O within 1.3.", "film's_making": "The film is modelled by 8 cubic, periodic and stoichiometric cells of 174 atoms, with no surface and no hydrogen of their own. A learned potential cooled each from a melt, at 10 K/ps from 1,900 to 700 K, at no pressure. r²SCAN relaxed the cells to zero pressure, though a cube keeps a shear stress of about 1 GPa, and aged them: it put a vacancy (neutral, and +2) or a proton at each O, or a hydride beside each metal atom, relaxed, undid that and relaxed again, and kept any form that was over 0.04 eV lower with no O–O or metal–metal bond. A wider search can still find lower ones. A sputtered or ALD film isn't made so, and its structure may differ.", "known_errors": "Against PySCF's r²SCAN with all electrons in 11 small molecules, the gradients at In, Ga and Zn were on average 10 to 12% too small with the usual potentials, and 2 to 4% with semicore ones, which free the next s and p shells. With either they were about 4% too small at O, and 3% too large at H. In four cells of amorphous InGaZnO₄, semicore potentials raised In's by 10%, Ga's by 9% and Zn's by 4%. No value here is corrected for that. In five defects' cells with the usual potentials, a cutoff of 600 eV or four k-points moved an element's in r²SCAN by under 1% on average. No larger cell was tried, and no second code has repeated a film.", "lab_check": "Against seven measured couplings of Zn, Ga and O in crystalline oxides and hydroxides, r²SCAN's median miss was 20%, which misses our bar of 15%, LAK's 20% and HSE06's 18%. r²SCAN's were 20 to 26% too small at three Ga, 43% at the one Zn, and up to 17% too large at three O. With semicore potentials, which we tried afterwards, its median miss was 18%. We found none at In or H, or in a film.", "series": "Quadrupole couplings: added H atoms in amorphous Ga–Zn oxide (Ga:Zn = 5:1)", "cell": {"name": "cell 7, site 171", "atoms_with_no_defect": "Ga60 Zn12 O102", "side_Å": 12.86, "film's_density_g/cm³": 5.2}, "charge": "−1", "hydrogen_is": "H on metal", "atoms_within_4_Å_of_the_defect_or_described_below,_by_their_numbers_in_this_cell,_xyz_in_Å": "H 174: 0.00 0.00 0.00; Zn 65: -1.55 -0.21 -0.69; Ga 35: -0.10 1.03 1.39; O 85: 1.74 0.85 1.37; Zn 62: 2.43 -0.35 0.03; O 171: -0.62 0.07 -2.43; O 96: -1.92 0.55 1.64; O 112: -0.93 2.40 0.29; O 157: -0.14 -1.31 2.36; O 142: -1.78 -2.05 0.07; O 88: 1.67 -2.19 0.24; Ga 24: 0.92 1.13 -2.52; O 83: 2.20 -0.09 -1.93; Ga 21: -2.03 -1.29 1.98; Ga 3: 0.58 -2.79 1.58; O 111: -3.36 0.62 -0.59; O 116: 1.18 2.77 -1.77; Ga 12: -2.73 2.15 0.79; Ga 52: -0.38 -1.59 -3.19; Ga 16: 0.11 3.66 -0.52; O 134: -0.22 1.86 3.24; O 108: 1.44 3.56 0.83; Ga 20: 1.93 -3.17 -1.30; O 95: 0.56 -3.01 -2.54", "about_this_form": ["This form came from a search for H on metal, which usually isn't the lowest at this charge: in r²SCAN a hydroxyl beside a metal–metal bond is often lower."], "nuclei": [{"nucleus": "²H of atom 174", "is": "an H on metal", "neighbours_(and_how_many_O_each_metal_has)": "Zn at 1.71 Å (4 O), Ga at 1.74 Å (4 O); nearest O at 2.37 and 2.50 Å", "C_Q_MHz": {"r²SCAN": 0.044, "LAK": 0.045, "HSE06": 0.045}, "η": {"r²SCAN": 0.9, "LAK": 0.9, "HSE06": 0.91}}, {"nucleus": "¹⁷O of atom 96", "is": "the most changed O within 4 Å", "neighbours_(and_how_many_O_each_metal_has)": "Ga at 1.88 Å (5 O), Ga at 1.90 Å (4 O), Ga at 1.98 Å (6 O), Zn at 2.48 Å (4 O)", "from_the_defect_Å": 2.59, "in_the_perfect_film": "Ga at 1.90 Å (6 O), Ga at 1.92 Å (5 O), Zn at 2.09 Å (4 O), Ga at 2.13 Å (6 O)", "moved_from_there_Å": 0.43, "in_the_perfect_film_in_r²SCAN": {"C_Q_MHz": -2.27, "η": 0.97}, "C_Q_MHz": {"r²SCAN": 4.15, "LAK": 3.94, "HSE06": 4.29}, "η": {"r²SCAN": 0.64, "LAK": 0.65, "HSE06": 0.63}}, {"nucleus": "⁶⁷Zn of atom 65", "is": "the nearest metal to an H on metal", "neighbours": "O at 1.99, 1.99, 2.01 and 2.48 Å; H at 1.71 Å; nearest metal Ga at 2.82 Å", "from_the_defect_Å": 1.71, "in_the_perfect_film": "O at 1.93, 1.96, 1.99 and 2.09 Å; nearest metal Ga at 2.84 Å", "moved_from_there_Å": 0.13, "in_the_perfect_film_in_r²SCAN": {"C_Q_MHz": 23.1, "η": 0.39}, "C_Q_MHz": {"r²SCAN": 19.2, "LAK": 19.6, "HSE06": 19.3}, "η": {"r²SCAN": 0.53, "LAK": 0.53, "HSE06": 0.54}}], "other_atoms_within_4_Å": {"columns": "the atom (and its neighbours), its distance from the defect in Å, C_Q in MHz in the perfect film in r²SCAN, the same here in r²SCAN, LAK and HSE06, and η here in r²SCAN", "rows": ["Ga 35 (4 O and 1 H, was 5 O) 1.74 -17.5 -24.8 -25.0 -25.7 0.78", "O 85 (Ga2Zn) 2.37 6.51 5.80 5.43 5.97 0.36", "Zn 62 (4 O) 2.46 15.6 16.7 17.0 16.9 0.29", "O 171 (Ga2Zn) 2.51 5.48 4.74 4.51 4.86 0.55", "O 112 (Ga3) 2.59 3.09 4.58 4.29 4.77 0.28", "O 157 (Ga3) 2.70 4.85 4.05 3.87 4.14 0.72", "O 142 (Ga2Zn) 2.72 -5.11 -5.49 -5.22 -5.67 0.82", "O 88 (Ga2Zn) 2.77 5.40 5.15 4.88 5.27 0.50", "Ga 24 (4 O) 2.91 -15.1 -18.5 -18.4 -19.3 0.69", "O 83 (Ga2Zn) 2.93 5.45 5.25 4.93 5.41 0.49", "Ga 21 (5 O, was 6 O) 3.11 28.1 29.3 29.7 29.9 0.23", "Ga 3 (4 O) 3.26 13.5 13.8 14.0 14.5 0.43", "O 111 (Ga3Zn) 3.47 3.00 3.46 3.31 3.52 0.73", "O 116 (Ga2Zn) 3.50 -5.48 -5.34 -5.06 -5.54 0.47", "Ga 12 (6 O) 3.56 -22.3 21.0 21.4 21.6 0.81", "Ga 52 (4 O) 3.59 18.1 19.6 19.8 20.6 0.63", "Ga 16 (5 O) 3.70 -10.1 14.5 14.7 15.0 0.78", "O 134 (Ga3Zn) 3.74 3.32 3.57 3.40 3.68 0.13", "O 108 (Ga2Zn, was Ga3) 3.93 3.54 -3.76 -3.64 -3.83 0.93", "Ga 20 (4 O) 3.94 -17.1 -17.2 -17.1 -17.8 0.88", "O 95 (Ga2Zn) 3.98 6.02 6.12 5.76 6.27 0.71"]}, "run_times": ["r²SCAN ground state, with core levels and field gradients, in VASP, 2 runs (174 to 175 atoms): 414 to 826 s each on 16 vCPUs (AMD EPYC).", "LAK ground state, with core levels and field gradients, in VASP (175 atoms): 1,151 s on 16 vCPUs (AMD EPYC).", "HSE06 ground state, with core levels and field gradients, in VASP (175 atoms): 2,948 s on 16 vCPUs (AMD EPYC)."]}